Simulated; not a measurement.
{"formula": "TeSe2O6", "space_group": "R3", "property": "infrared spectrum", "method": {"name": "r²SCAN+rVV10, from the harmonic vibrations at Γ and the Born charges, with the response to a field in r²SCAN", "program": "dft", "known_error": "In our tests of r²SCAN on 200 measured infrared and Raman lines of 41 crystals, half of the frequencies were within 1.6% and nine in ten within 7%, soft ones worst, but no intensity was compared with a measurement."}, "notes": ["By symmetry, the optical modes are 8A + 8E, seen in both Raman and infrared spectra.", "Only a few kinds of bond are examined in naming a mode's motion, so it may also stretch others.", "An imaginary frequency means that in r²SCAN+rVV10 the crystal would distort along that vibration.", "The lines are at their harmonic, transverse frequencies, and a negative one is imaginary. Stability away from Γ wasn't calculated. Intensities are areas, averaged over directions and for a mole of the formula as it's written. A relative one has the largest as 100. Brackets give the direction of the field that is absorbed. Only the main shares of the kinetic energy are given.", "The values leave out spin–orbit coupling.", "The remaining notes are on the crystal's structure and ground state.", "The gap in r²SCAN+rVV10 is typically 20 to 30% too narrow, by our tests.", "With spin–orbit coupling a gap in r²SCAN+rVV10 is usually too narrow, so it needn't be nearer the real one than the gap without."], "structure": {"cell": {"a": 5.047, "c": 18.81}, "sites": [["Te", "3a", 0, 0, 0], ["Se", "3a", 0, 0, 0.2242], ["Se", "3a", 0, 0, 0.4431], ["O", "9b", 0.0334, 0.6808, 0.9293], ["O", "9b", 0.0342, 0.3524, 0.0712]], "relaxed_in": "r²SCAN+rVV10", "starting_structure": "a calculated one from the Alexandria database"}, "values": {"infrared_active_lines": 16, "strongest_line_cm-1": null, "as_calculated_for_the_unstable_structure": {"strongest_line_cm-1": 562, "its_intensity_km_per_mol": 3351, "total_intensity_km_per_mol": 11835, "highest_polar_longitudinal_frequency_cm-1": 803, "lines": [{"frequency_cm-1": -154, "symmetry": "E (⊥ c)", "relative_intensity": 77, "raman_active": true, "kinetic_energy": "O 76%", "motion": "turns SeO₃ groups"}, {"frequency_cm-1": 96, "symmetry": "E (⊥ c)", "relative_intensity": 2, "raman_active": true, "kinetic_energy": "O 74%, Se 17%"}, {"frequency_cm-1": 128, "symmetry": "E (⊥ c)", "relative_intensity": 39, "raman_active": true, "kinetic_energy": "Te 39%, Se 34%, O 27%"}, {"frequency_cm-1": 150, "symmetry": "A (∥ c)", "relative_intensity": 0, "raman_active": true, "kinetic_energy": "Se 56%, O 44%", "motion": "shifts SeO₃ groups"}, {"frequency_cm-1": 165, "symmetry": "A (∥ c)", "relative_intensity": 0, "raman_active": true, "kinetic_energy": "O 76%, Te 20%", "motion": "turns SeO₃ groups"}, {"frequency_cm-1": 188, "symmetry": "E (⊥ c)", "relative_intensity": 4, "raman_active": true, "kinetic_energy": "O 71%, Se 26%", "motion": "turns SeO₃ groups"}, {"frequency_cm-1": 287, "symmetry": "A (∥ c)", "relative_intensity": 13, "raman_active": true, "kinetic_energy": "Te 46%, O 41%", "motion": "stretches Te–O"}, {"frequency_cm-1": 308, "symmetry": "E (⊥ c)", "relative_intensity": 39, "raman_active": true, "kinetic_energy": "O 87%", "motion": "bends SeO₃ groups"}, {"frequency_cm-1": 310, "symmetry": "A (∥ c)", "relative_intensity": 0, "raman_active": true, "kinetic_energy": "O 80%, Se 20%", "motion": "turns SeO₃ groups"}, {"frequency_cm-1": 336, "symmetry": "A (∥ c)", "relative_intensity": 8, "raman_active": true, "kinetic_energy": "O 67%, Se 32%", "motion": "bends SeO₃ groups"}, {"frequency_cm-1": 370, "symmetry": "E (⊥ c)", "relative_intensity": 6, "raman_active": true, "kinetic_energy": "O 88%", "motion": "bends SeO₃ groups"}, {"frequency_cm-1": 404, "symmetry": "A (∥ c)", "relative_intensity": 0, "raman_active": true, "kinetic_energy": "O 84%, Se 16%", "motion": "bends SeO₃ groups"}, {"frequency_cm-1": 562, "symmetry": "E (⊥ c)", "relative_intensity": 100, "raman_active": true, "kinetic_energy": "O 70%, Se 27%", "motion": "stretches Se–O antisymmetrically"}, {"frequency_cm-1": 666, "symmetry": "E (⊥ c)", "relative_intensity": 45, "raman_active": true, "kinetic_energy": "O 83%, Se 17%", "motion": "stretches Se–O antisymmetrically"}, {"frequency_cm-1": 747, "symmetry": "A (∥ c)", "relative_intensity": 21, "raman_active": true, "kinetic_energy": "O 90%", "motion": "stretches Se–O symmetrically"}, {"frequency_cm-1": 803, "symmetry": "A (∥ c)", "relative_intensity": 0, "raman_active": true, "kinetic_energy": "O 92%", "motion": "stretches Se–O symmetrically"}]}}, "ground_state": {"method": "r²SCAN+rVV10", "program": "dft", "energy_above_hull_meV_per_atom": 113, "magnetic_order": "none"}, "notes_on_the_results": {"notes": ["No line or strength counts as a value, since the structure is unstable.", "The Born charges, as means over directions and each element's atoms, are 6.41 for Te, 3.17 for Se and −2.12 for O. A line's dipole needn't follow from the mean Born charges, since their principal values run from 1.85 to 3.84 for Se and from −4.98 to −0.39 for O.", "The remaining notes are on the crystal's structure and ground state.", "Another structure of this formula, one from OQMD in space group P2_1/c, whose strongest bonds, judged by their lengths, form a three-dimensional network, lies 34 meV per atom below the crystal."]}, "run_times": {"this_property": ["r²SCAN+rVV10 finite-difference Γ-point phonons with their ground state (9 atoms, 128 k-points): 54 s on 16 vCPUs (AMD EPYC).", "r²SCAN DFPT permittivity and Born charges with their ground state (9 atoms, 128 k-points, further k-points of its own for the field's response): 14 s on 16 vCPUs (AMD EPYC).", "Together these used 18 vCPU-minutes."]}}